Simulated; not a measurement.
{"formula": "GeO", "space_group": "I4/m", "property": "Bader charges", "method": {"name": "r²SCAN+rVV10, with Bader's analysis of the density", "program": "our DFT code", "known_error": "In our tests on over 100 crystals, our DFT code's and VASP's mean charges of an element differed by 0.01 e in the median, and by about 0.3 e at most, in perchlorates, where our DFT code's match a calculation with all the electrons."}, "notes": ["A Bader charge is not an oxidation state: in a salt it's usually smaller, and in an alloy it also counts how the atoms share the space.", "Our own script averages the atoms' charges, and gives any maximum of the density on a bond between two like atoms of a non-metal or metalloid to those atoms.", "The remaining notes are on the crystal's structure and ground state.", "The gap in r²SCAN+rVV10 is typically 20 to 30% too narrow, by our tests."], "caution": "The crystal's structure or ground state is in some doubt; see the notes after the results.", "values": {"mean_charges_e": {"Ge": 1.31, "O": -1.31}, "mean_basin_volumes_Å3": {"Ge": 20.1, "O": 13.7}}, "structure": {"cell": {"a": 9.623, "c": 2.933}, "sites": [["Ge", "8h", 0.0499, 0.2706, 0], ["O", "8h", 0.123, 0.6274, 0]], "relaxed_in": "r²SCAN+rVV10", "starting_structure": "a calculated one from the Alexandria database"}, "ground_state": {"method": "r²SCAN+rVV10", "program": "our DFT code", "energy_above_hull_meV_per_atom": 242, "magnetic_order": "none"}, "notes_on_the_results": {"notes": ["The remaining notes are on the crystal's structure and ground state.", "Another structure of this formula, one built by analogy with a form of PbO, in space group Pca2_1, whose strongest bonds, judged by their lengths, form layers, lies 72 meV per atom below the crystal."]}, "run_times": {"this_property": ["Our DFT code, r²SCAN+rVV10 single point with Bader charges (8 atoms, 324 k-points): 15 s on 4 vCPUs (AMD EPYC)."]}}